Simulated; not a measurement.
{"formula": "Co3Ru", "space_group": "P6_3/mmc", "property": "Mössbauer parameters", "of": {"nucleus": "99Ru"}, "method": {"name": "r²SCAN", "program": "dft", "known_error": "In our tests its isomer shifts missed 11 measured ones by 0.06 mm/s on average, of a range of 1.9."}, "notes": ["The parameters are for atoms at rest. Velocities are for the γ ray of 89.4 keV. The coupling is eQVzz, for the excited level's tabulated quadrupole moment Q of +231 mb (Stone, IAEA, INDC(NDS)-0833, 2021).", "The hyperfine field rests on the calculated magnetic order, leaves out its orbital and dipolar parts, which can be as large, and isn't given as a value. In our tests on two oxides, with parallel spins, it was 0.9 and 2.9 times the measured one.", "The isomer shift is against Ru metal, from the density at the nucleus by a straight line that is fitted to the measured shifts of 11 sites. Four of those are complex ions, which we calculated in salts of our own choice. We haven't compared this nucleus's calculated couplings with measured ones.", "The gradients are those of the magnetic state, whose order, uneven filling of the orbitals or slight distortion can give a site a gradient or an asymmetry that the structure's symmetry forbids.", "The remaining notes are on the crystal's structure and ground state.", "r²SCAN puts the magnetic metals Cr, Fe and Co too low in energy beside many of their compounds, so one that has been made can seem unstable, most of all where that element is among its competing phases.", "r²SCAN can give a metal moments that are too large, or that the real one lacks, and can choose the wrong order."], "caution": "The crystal's structure or ground state is in some doubt; see the notes after the results.", "structure": {"cell": {"a": 5.088, "c": 4.15}, "sites": [["Co", "6h", 0.8371, 0.6742, 0.25], ["Ru", "2c", "1/3", "2/3", 0.25]], "relaxed_in": "r²SCAN", "starting_structure": "a calculated one from the Materials Project"}, "values": {"sites": {"Ru": {"isomer_shift_mm_per_s": -0.12, "quadrupole_coupling_mm_per_s": -0.07, "Vzz_1e21_V_per_m2": -0.87, "asymmetry": 0, "Vzz_axis": "along c", "contact_hyperfine_field_T": null}}}, "ground_state": {"method": "r²SCAN", "program": "dft", "energy_above_hull_meV_per_atom": 173, "magnetic_order": "ferromagnetic"}, "notes_on_the_results": {"notes": ["At Ru the calculation gives a contact hyperfine field of −75.1 T, counted as positive along the crystal's net spin moment.", "By Löwdin's projections, Ru's d orbitals hold 7.53 electrons, and dxy + dx²−y² − (dxz + dyz)/2 − dz² is −0.02, with z along the axis of Vzz. These counts move charge from anions to cations, so they compare only between sites with like neighbours, and to about 0.03 electron. A positive imbalance makes Vzz more positive, but uneven p orbitals, which aren't counted, often outweigh it.", "The remaining notes are on the crystal's structure and ground state.", "Another structure of this formula, one built by analogy with a form of RuIr₃, in space group I4/mmm, lies 34 meV per atom below the crystal.", "The ground state leaves out spin–orbit coupling, which is strong on Ru, and can change or remove the moments, and with them the order and any gap."]}, "run_times": {"this_property": ["r²SCAN single point with electric field gradients, 2 runs (8 atoms, spin-polarised): 37 s (2,535 k-points) and 68 s (5,120 k-points) on 16 vCPUs (AMD EPYC).", "r²SCAN single point (8 atoms, 1,200 k-points, spin-polarised): 85 s on 4 vCPUs (AMD EPYC).", "Together these used 34 vCPU-minutes."]}}